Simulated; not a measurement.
{"formula": "Zr2Mo", "space_group": "Fd-3m", "property": "electric field gradients and quadrupole couplings", "method": {"name": "r²SCAN", "program": "dft", "known_error": "In our tests on 74 crystals, 83 quadrupole couplings of various elements lay typically 10% from the measured ones, and within 25% four times in five, though small ones can be far off."}, "notes": ["The gradients are for atoms at rest. Vzz is the tensor's principal value of largest size. A coupling is the size of eQVzz/h, for the isotope's tabulated quadrupole moment Q (Stone, IAEA, INDC(NDS)-0833, 2021). A site's number counts its element's sites in the structure's order."], "caution": "Some of these results are doubtful; see the notes after them.", "structure": {"origin_choice": 2, "cell": {"a": 12.543}, "sites": [["Zr", "16c", 0, 0, 0], ["Zr", "48f", 0.4351, 0.125, 0.125], ["Mo", "32e", 0.2105, 0.2105, 0.2105]], "relaxed_in": "r²SCAN", "starting_structure": "a calculated one from the Alexandria database"}, "values": {"sites": {"Zr1": {"Vzz_1e21_V_per_m2": 9.6, "asymmetry": 0.0, "isotope": "91Zr", "quadrupole_coupling_size_MHz": 40.9, "highest_NQR_line_MHz": 12.3}, "Zr2": {"Vzz_1e21_V_per_m2": -4.1, "asymmetry": 0.72, "isotope": "91Zr", "quadrupole_coupling_size_MHz": 17.4, "highest_NQR_line_MHz": 4.83}, "Mo": {"Vzz_1e21_V_per_m2": -4.41, "asymmetry": 0.0, "Vzz_axis": "along ⟨111⟩", "isotope": "95Mo", "quadrupole_coupling_size_MHz": 2.34, "highest_NQR_line_MHz": 0.703}}}, "ground_state": {"method": "r²SCAN", "program": "dft", "energy_above_hull_meV_per_atom": 87, "magnetic_order": "none"}, "notes_on_the_results": {"notes": ["Among the atoms of Mo, Vzz lies along 4 different directions.", "By Löwdin's projections, Mo's d orbitals hold 5.49 electrons, and dxy + dx²−y² − (dxz + dyz)/2 − dz² is +0.09, with z along the axis of Vzz. These counts move charge from anions to cations, so they compare only between sites with like neighbours, and to about 0.03 electron. A positive imbalance makes Vzz more positive, but uneven p orbitals, which aren't counted, often outweigh it.", "At Zr1 and Zr2, a coarser mesh of k-points may change the gradient by up to a quarter, or by 0.04 × 10²¹ V/m² where it is small."]}, "run_times": {"this_property": ["r²SCAN single point with electric field gradients, 2 runs (24 atoms): 12 s (6×6×6 k-mesh) and 30 s (7×7×7 k-mesh) on 16 vCPUs (Intel Xeon).", "r²SCAN single point (24 atoms, 6×6×6 k-mesh): 26 s on 16 vCPUs (Intel Xeon).", "Together these used 18 vCPU-minutes."]}}